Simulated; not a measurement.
{"defect": "N in place of O", "place": "0.6 Å into the amorphous InGa₃Zn₂O₈ from interface 1, amorphous InGa₃Zn₂O₈ under amorphous HfO₂", "stack": "amorphous HfO₂ on amorphous InGa₃Zn₂O₈", "series": ["N on the O site in a stack of amorphous HfO₂ on amorphous InGa₃Zn₂O₈, by its depth at interface 1, amorphous InGa₃Zn₂O₈ under amorphous HfO₂"], "model": "The clean cell has 260 atoms and is 11.0 × 11.0 Å in the plane. It repeats 14 Å of amorphous InGa₃Zn₂O₈ and 12 Å of amorphous HfO₂, with no vacuum. The periodic stack has 14 Å of amorphous InGa₃Zn₂O₈ and 12 Å of amorphous HfO₂, with two abrupt interfaces and no hydrogen. Both glasses were melted and quenched together, with walls to keep their cations from mixing, on the learned potential NEP89, and then annealed on the learned potential PET-MAD, while a restraint kept the layers from polarising along the normal. This one was chosen from 8 that r²SCAN relaxed, by their energies, gaps, built-in fields and odd coordinations. It was quenched as InGaZnO₄, and Ga then replaced half of the In, evenly in depth and on the sites with fewer neighbours. r²SCAN aged it by keeping whichever of 601 local disturbances lowered it, and relaxed its atoms and its period at a fixed area. The glass rearranged on that replacement, with atoms moving by up to 2.3 Å, so a site may have other neighbours than in the InGaZnO₄ stack. It is one model of many possible local structures.", "method": "Plane-wave PAW DFT in our DFT code, with waves that fade out about a cutoff of 510 eV and end at 561, the one k-point (¼, ¼, ¼) and 0.01 eV of Gaussian smearing. The meta-GGA r²SCAN and the screened hybrid HSE06 each relaxed all the atoms, at a fixed lattice. The learned potential PET-MAD, which knows no charge, relaxed 48 starts near this site and proposed 13 forms. Rough neutral single points, and then the relaxed states' orbitals, suggested which charges could be stable with the Fermi level between about 0.0 and 4.5 eV on HSE06's scale below. No charge past ±4 was tried, nor past ±2 in a cell that differs from the clean one only by an O atom or an added H. This case is an exception, as its search went on to +5. r²SCAN relaxed the likeliest forms, and some that were built by rule, with the charge +5, +4, +3, +2, +1, 0 or −1. In each charge that it held, it also relaxed any new form among the lowest two that another learned potential found from those forms and 32 or more distortions. That search had two rounds, whose starts and forms are counted together, repeats included. The second had more and other distortions, and handed up to twice as many forms to r²SCAN. In the end, in the model of the images, one Gaussian and its dipole were replaced, unless that gave a lower energy, by three Gaussian charges of either sign, at the defect's centre and 4 Å above and below it, which add up to its own and are fitted to the far atoms' potential. The forms were then ranked again. HSE06 relaxed the lowest of them and further starts, with the charge +5, +4, +3, +2, +1, 0 or −1. Each charge's lowest state was then solved again, in every functional, with a free spin and a search for lower electronic states. A charge counts only if it stays at the defect. Its periodic images are removed by this study's own solution of Komsa and Pasquarello's model, with a Gaussian charge and a fitted dipole between layers of calculated permittivity, lined up at the far atoms. As a check, HSE06 relaxed each state again in a cell of twice the area, without that search. A layer's band edges are calculated apart, in the same functional on a k-mesh, and lined up by the potential at its inner atoms. They are the bulk material's, and lack a thin layer's confinement, though a monolayer's are those of the lone sheet. A crystal's have r²SCAN's shift from spin–orbit coupling, which nothing else has, and a glass's lie in the tails of its bands. No energy has vibrations or temperature.", "known_errors": "Against 10 measured levels of dangling bonds at Si and SiC under SiO₂, HSE06 was 0.58 eV off on average (28% of the gap). That failed our check, as it did no better between like cases than predicting no change. On Si its +1/0 levels were on average 0.31 eV too low (28%), and its 0/−1 levels 0.13 eV too high (12%). On SiC those of a C adatom over a second-layer C, which may not be the measured centre, were 2.01 eV too high (62%). Against 46 measured levels of main-group defects in bulk crystals, placed in the middle of such stacks' channels, HSE06 gave a value for 43, and was 0.13 eV off on average (7% of the gap). That missed our marks, but beat predicting no change between like cases. Against 24 measured levels of transition metals placed likewise, HSE06 was 0.18 eV off on average (13% of the gap). That passed our check. Against 9 measured levels in insulators, which are less surely assigned, HSE06 gave a value for 7, and was 0.54 eV off on average (8% of the insulator's calculated gap), mostly too low. That missed our marks, but beat predicting no change between like cases. Against 36 measured valence offsets at insulators, HSE06 was 0.73 eV off on average (36% of their size), mostly too low. That missed our marks, but beat predicting no change between like cases. HSE06's isotropic hyperfine couplings were a median of 22% from 9 measured ones. That missed our marks, but beat predicting no change between like cases. A 4×4 k-mesh moved r²SCAN's formation energies of seven defects by up to 0.03 eV (about 1%) in a stack on Si that is 12 Å wide, and a Si vacancy's by 0.18 eV (about 5%) in one of 11 Å. The search for forms had one round unless the method says two, and it can miss a lower one, above all in a glass. After one round, a harder search put some charge over 0.1 eV lower in r²SCAN in 18 of 70 random defects, by 0.55 eV on average (19% of those formation energies) and up to 1.3. After two, a third round did so in 8 of 50 others, by 0.47 eV on average (23% of those formation energies) and up to 1.0. A state with fewer than two unpaired electrons had our DFT code's light search for lower electronic states, and its standard one lowered none of 180 such states. In 139 defects, VASP's r²SCAN levels on the same structures differed by 0.02 eV on average (0.8% of the first layer's HSE06 gap).", "notes": ["In HSE06 these atoms have left their sites in the clean stack, by up to 2.5 Å: in charge +5, Zn42, O88, O139 and O210; in charge +4 and +3, O88, O117 and O139; in charge +2 and +1, O88 and O117. The energies and levels of such a charge include that rearrangement.", "In charge +5 the atoms ended in different forms in HSE06 and r²SCAN, so part of their difference is one of structure.", "In HSE06's charge +5, +4, +3, +2 and +1 the stack has rebonded well beyond the defect, and an atom over 5 Å away has moved by over 1 Å. Its energy and levels include that rearrangement.", "In HSE06's charge +5, +4, +3, +2 and +1 the atoms that have moved or rebonded reach nearly or right across the cell, so that form may need its own periodic images. ", "In HSE06 the far atoms' potential fits the model of charge +5 poorly, so its correction is less sure.", "A level within about 1 eV of an edge of amorphous InGa₃Zn₂O₈ may be that of a carrier which the glass traps by itself, beside the defect.", "In HSE06 the valence band of amorphous HfO₂ reaches into the gap of amorphous InGa₃Zn₂O₈, to 0.54 eV, so a level or a Fermi level under that lies in that band.", "At a level outside the gap of amorphous InGa₃Zn₂O₈, one of the two charges would in time give its carrier to those bands. It stays at the defect here, since this thin cell's gap is wider or its own atoms hold it."], "conventions": "Edges, levels and orbitals count from each functional's own valence edge of amorphous InGa₃Zn₂O₈, where that layer comes nearest to the defect. A formation energy has the Fermi level there, and exchanges atoms with N₂ molecules and O₂ molecules. Atoms keep their numbers in the clean stack. The near atoms' places count from the defect's centre, with z across the layers. Each is at its periodic image nearest that, so a bond may cross the cell's edge. An IAO charge is an atom's charge in our DFT code's intrinsic atomic orbitals. A distortion includes any shift of whole layers against each other, which so small a cell can exaggerate.", "the_site_in_the_clean_stack_in_HSE06": {"atoms": [{"atom": "O257", "bonds_angstrom": ["Ga 1.826", "Zn 1.856", "Hf 2.129"], "bond_angles_degrees": [94.3, 116.2, 148.4], "iao_charge": -0.98}]}, "band_edges_eV": {"HSE06": {"amorphous InGa₃Zn₂O₈": {"valence": 0.0, "conduction": 2.86}, "amorphous HfO₂": {"valence": 0.54, "conduction": 6.1}}, "HISS": {"amorphous InGa₃Zn₂O₈": {"valence": 0.0, "conduction": 3.81}, "amorphous HfO₂": {"valence": 0.58, "conduction": 6.93}}, "TASK": {"amorphous InGa₃Zn₂O₈": {"valence": 0.0, "conduction": 2.71}, "amorphous HfO₂": {"valence": 0.41, "conduction": 5.73}}, "r²SCAN": {"amorphous InGa₃Zn₂O₈": {"valence": 0.0, "conduction": 1.71}, "amorphous HfO₂": {"valence": 0.44, "conduction": 4.88}}}, "lowest held charges as the Fermi level rises through the gap of amorphous InGa₃Zn₂O₈": {"HSE06": ["+5", "+4", "+3", "+2", "+1", "−1"], "HISS": ["+5", "+4", "+3", "+2", "−1"], "TASK": ["+5", "+3", "+2", "−1"], "r²SCAN": ["+5", "+4", "+3", "+2"]}, "charge_transition_levels": [{"charges": "+5/+4", "eV": {"HSE06": 1.93, "HISS": 2.36, "TASK": 1.37, "r²SCAN": 0.69}, "against amorphous InGa₃Zn₂O₈": {"in the gap": ["HSE06", "HISS", "TASK", "r²SCAN"]}, "in_HSE06": {"both_charges_can_be_the_lowest": true, "mass_weighted_distortion_angstrom_root_u": 24.0, "note": "The two charges differ in their bonds, so the distortion and any relaxation energy include that rebonding, which may have a barrier.", "note_on_the_distortion": "Its largest move is Zn42's, about 8 Å from the defect, and may be a rearrangement of the stack's own. The atoms within 5 Å of the defect give 10.8 Å√u.", "from the edges of amorphous InGa₃Zn₂O₈, eV": {"over_valence": 1.93, "under_conduction": 0.93}, "from the edges of amorphous HfO₂, eV": {"over_valence": 1.38, "under_conduction": 4.17}, "at the fixed atoms of charge +5": {"vertical_level_eV": 3.46, "relaxation_energy_eV": 1.53}}}, {"charges": "+4/+3", "eV": {"HSE06": 2.02, "HISS": 2.63, "TASK": 1.31, "r²SCAN": 1.08}, "against amorphous InGa₃Zn₂O₈": {"in the gap": ["HSE06", "HISS", "TASK", "r²SCAN"]}, "in_HSE06": {"both_charges_can_be_the_lowest": true, "mass_weighted_distortion_angstrom_root_u": 11.5, "note": "The two charges differ in their bonds, so the distortion and any relaxation energy include that rebonding, which may have a barrier.", "from the edges of amorphous InGa₃Zn₂O₈, eV": {"over_valence": 2.02, "under_conduction": 0.84}, "from the edges of amorphous HfO₂, eV": {"over_valence": 1.48, "under_conduction": 4.08}}}, {"charges": "+3/+2", "eV": {"HSE06": 2.22, "HISS": 2.69, "TASK": 1.44, "r²SCAN": 1.14}, "against amorphous InGa₃Zn₂O₈": {"in the gap": ["HSE06", "HISS", "TASK", "r²SCAN"]}, "in_HSE06": {"both_charges_can_be_the_lowest": true, "mass_weighted_distortion_angstrom_root_u": 16.0, "note": "The two charges differ in their bonds, so the distortion and any relaxation energy include that rebonding, which may have a barrier.", "from the edges of amorphous InGa₃Zn₂O₈, eV": {"over_valence": 2.22, "under_conduction": 0.64}, "from the edges of amorphous HfO₂, eV": {"over_valence": 1.68, "under_conduction": 3.87}, "at the fixed atoms of charge +2": {"vertical_level_eV": 0.07, "relaxation_energy_eV": 2.15}}}, {"charges": "+2/+1", "eV": {"HSE06": 2.63, "HISS": 3.25, "TASK": 1.86, "r²SCAN": 1.76}, "against amorphous InGa₃Zn₂O₈": {"in the gap": ["HSE06", "HISS", "TASK"], "over the conduction edge": ["r²SCAN"]}, "in_HSE06": {"both_charges_can_be_the_lowest": true, "mass_weighted_distortion_angstrom_root_u": 4.7, "note": "The two charges differ in their bonds, so the distortion and any relaxation energy include that rebonding, which may have a barrier.", "from the edges of amorphous InGa₃Zn₂O₈, eV": {"over_valence": 2.63, "under_conduction": 0.23}, "from the edges of amorphous HfO₂, eV": {"over_valence": 2.09, "under_conduction": 3.47}, "at the fixed atoms of charge +2": {"vertical_level_eV": 3.99, "relaxation_energy_eV": 1.36}, "at the fixed atoms of charge +1": {"vertical_level_eV": 1.02, "relaxation_energy_eV": 1.61}}}, {"charges": "+1/0", "eV": {"HSE06": 3.01, "HISS": 3.37, "TASK": 1.88, "r²SCAN": 1.91}, "against amorphous InGa₃Zn₂O₈": {"over the conduction edge": ["HSE06", "r²SCAN"], "in the gap": ["HISS", "TASK"]}, "in_HSE06": {"both_charges_can_be_the_lowest": false, "mass_weighted_distortion_angstrom_root_u": 23.2, "note": "The two charges differ in their bonds, so the distortion and any relaxation energy include that rebonding, which may have a barrier.", "from the edges of amorphous InGa₃Zn₂O₈, eV": {"over_valence": 3.01, "under_conduction": -0.15}, "from the edges of amorphous HfO₂, eV": {"over_valence": 2.47, "under_conduction": 3.09}}}, {"charges": "+1/−1", "eV": {"HSE06": 2.71, "HISS": 3.24, "TASK": 1.74, "r²SCAN": 1.77}, "against amorphous InGa₃Zn₂O₈": {"in the gap": ["HSE06", "HISS", "TASK"], "over the conduction edge": ["r²SCAN"]}, "in_HSE06": {"both_charges_can_be_the_lowest": true, "mass_weighted_distortion_angstrom_root_u": 25.6, "note": "The two charges differ in their bonds, so the distortion and any relaxation energy include that rebonding, which may have a barrier.", "from the edges of amorphous InGa₃Zn₂O₈, eV": {"over_valence": 2.71, "under_conduction": 0.15}, "from the edges of amorphous HfO₂, eV": {"over_valence": 2.17, "under_conduction": 3.39}}}, {"charges": "0/−1", "eV": {"HSE06": 2.42, "HISS": 3.11, "TASK": 1.6, "r²SCAN": 1.62}, "against amorphous InGa₃Zn₂O₈": {"in the gap": ["HSE06", "HISS", "TASK", "r²SCAN"]}, "in_HSE06": {"both_charges_can_be_the_lowest": false, "mass_weighted_distortion_angstrom_root_u": 13.5, "note": "The two charges differ in their bonds, so the distortion and any relaxation energy include that rebonding, which may have a barrier.", "from the edges of amorphous InGa₃Zn₂O₈, eV": {"over_valence": 2.42, "under_conduction": 0.45}, "from the edges of amorphous HfO₂, eV": {"over_valence": 1.87, "under_conduction": 3.68}, "at the fixed atoms of charge 0": {"vertical_level_eV": 3.88, "relaxation_energy_eV": 1.47}, "at the fixed atoms of charge −1": {"vertical_level_eV": 0.53, "relaxation_energy_eV": 1.88}, "eV in a cell of twice the area": 2.41}}], "U = E(q+1) + E(q−1) − 2E(q), in eV, by q": {"+4": {"HSE06": 0.09, "HISS": 0.27, "TASK": -0.06, "r²SCAN": 0.39}, "+3": {"HSE06": 0.2, "HISS": 0.05, "TASK": 0.13, "r²SCAN": 0.06}, "+2": {"HSE06": 0.41, "HISS": 0.57, "TASK": 0.42, "r²SCAN": 0.62}, "+1": {"HSE06": 0.38, "HISS": 0.12, "TASK": 0.02, "r²SCAN": 0.15}, "0": {"HSE06": -0.59, "HISS": -0.27, "TASK": -0.28, "r²SCAN": -0.29}}, "charge_states": [{"charge": "+5", "formation_energy_eV": {"HSE06": -7.15, "HISS": -9.66, "r²SCAN": -1.98}, "in_HSE06": {"net_spin_moment_mu_B": 0, "atoms": [{"atom": "N261", "bonds_angstrom": {"O210": 1.211, "O117": 1.253, "Zn51": 2.006}, "bond_angles_degrees": [114.6, 120.8, 124.3], "iao_charge": 0.26}, {"atom": "Ga2", "bonds_angstrom": {"O90": 1.816, "O249": 1.847, "O78": 1.872, "O212": 1.873}, "bond_angles_degrees": [95.4, 96.0, 100.1, 114.1, 122.0, 127.8], "iao_charge": 1.08, "iao_charge_in_the_clean_stack": 1.06}, {"atom": "O91", "bonds_angstrom": {"Hf147": 1.946, "Hf144": 2.09}, "bond_angles_degrees": [145.2], "iao_charge": -0.77, "iao_charge_in_the_clean_stack": -0.76}, {"atom": "O195", "bonds_angstrom": {"Ga15": 1.903, "Ga11": 1.931, "Hf143": 2.225, "Hf144": 2.44}, "bond_angles_degrees": [86.9, 93.4, 95.0, 112.9, 117.6, 142.8], "iao_charge": -0.78, "iao_charge_in_the_clean_stack": -0.8}, {"atom": "Ga8", "bonds_angstrom": {"O253": 1.824, "O235": 1.833, "O112": 1.842, "O119": 1.86}, "bond_angles_degrees": [94.0, 97.5, 103.9, 115.9, 119.1, 123.8], "iao_charge": 1.16, "iao_charge_in_the_clean_stack": 1.08}, {"atom": "O211", "bonds_angstrom": {"Ga29": 1.828, "Zn47": 1.899, "In26": 2.2}, "bond_angles_degrees": [92.0, 103.6, 119.8], "iao_charge": -0.96, "iao_charge_in_the_clean_stack": -0.91}, {"atom": "Ga15", "bonds_angstrom": {"O82": 1.8, "O218": 1.878, "O237": 1.883, "O195": 1.903}, "bond_angles_degrees": [93.5, 100.7, 101.7, 103.8, 115.0, 142.1], "iao_charge": 1.06, "iao_charge_in_the_clean_stack": 1.03}, {"atom": "O182", "bonds_angstrom": {"Hf143": 2.011, "Hf171": 2.112, "Zn55": 2.208}, "bond_angles_degrees": [102.8, 106.3, 112.1], "iao_charge": -0.89, "iao_charge_in_the_clean_stack": -0.9}], "new_bonds_angstrom": {"Ga11–O195": 1.93, "Zn42–O69": 2.03, "Zn51–O95": 2.13, "Zn51–N261": 2.01, "O64–Hf173": 2.03, "O73–Hf164": 2.38, "O88–Hf174": 2.2, "O89–Hf174": 2.21, "O117–N261": 1.25, "O120–Hf177": 2.26, "O136–Hf146": 2.15, "O139–Hf174": 2.06, "Hf163–O187": 2.48, "Hf166–O184": 2.39, "Hf171–O255": 2.16, "Hf172–O201": 2.16, "Hf177–O239": 2.2, "O210–N261": 1.21}, "broken_bonds_angstrom": {"Ga2–O91": 2.77, "Ga2–O195": 3.15, "Ga8–O211": 3.03, "Ga15–O182": 2.67, "Ga20–O82": 3.28, "In39–O181": 2.71, "Zn42–O112": 3.7, "Zn43–O69": 3.0, "Zn57–O237": 2.46, "O64–Hf159": 3.45, "O88–Hf163": 4.87, "O97–Hf172": 3.79, "O117–Hf164": 4.51, "O120–Hf153": 2.95, "O129–Hf179": 3.12, "O136–Hf171": 3.1, "O139–Hf180": 3.91, "O140–Hf179": 3.36, "Hf146–O239": 3.46, "Hf154–O217": 2.89, "Hf161–O210": 3.86, "Hf164–O201": 3.42, "Hf166–O221": 3.41, "Hf173–O210": 3.75, "Hf174–O210": 2.85, "Hf176–O221": 2.97, "Hf177–O232": 3.16}, "largest_move_of_a_host_atom_angstrom": {"within 5 Å": 2.54, "beyond": 1.6}, "localised_orbitals": [{"eV": 2.81, "spin": "both", "filling": 0.0, "share_on_the_near_atoms": 0.96, "largest_shares": {"N261": 0.45, "O210": 0.27, "O117": 0.17}}], "included_correction_for_periodic_images_eV": 1.42, "near_atoms_angstrom": {"N261": [0.01, -0.38, -0.14], "O117": [0.5, 0.09, 0.92], "O210": [-1.05, -0.95, 0.0], "Zn51": [0.98, -0.43, -1.9], "Hf174": [-1.18, 0.32, 2.55], "O191": [-0.96, 2.47, -1.05], "O114": [2.21, -1.82, -0.66], "O130": [-2.23, 1.51, 1.33], "Ga11": [-2.48, 1.67, -0.51], "Hf178": [2.4, 0.38, 2.29], "O78": [-2.98, 0.29, -1.55], "O113": [3.35, 0.49, 0.52], "O95": [-0.05, 0.6, -3.45], "O137": [2.63, -1.67, 2.16], "O196": [2.69, 0.2, -2.7], "O209": [1.09, -2.02, -3.08], "Hf161": [1.91, -3.24, 0.92], "In26": [0.1, 2.7, -2.85], "O195": [-3.97, 2.83, -0.15], "Hf147": [-4.51, -1.7, 1.08], "O91": [-4.98, 0.03, 0.31], "Hf143": [-3.27, 3.33, 1.9], "Ga2": [-4.63, 0.68, -2.36], "Hf144": [4.94, 1.8, 0.59], "O212": [4.86, 1.45, -1.57], "Zn55": [-2.86, -4.6, 0.55], "O249": [-3.91, 1.33, -3.93], "O237": [4.39, 3.65, -0.02], "O90": [-5.32, -1.0, -2.5], "O211": [0.89, 3.66, -4.67], "O112": [3.78, 2.83, -4.01], "O119": [1.91, 1.19, -5.92], "Zn47": [-0.67, 3.22, -5.66], "Ga15": [-5.05, 4.2, -0.92], "O182": [-4.29, 5.02, 1.51], "O218": [-5.02, 3.82, -2.76], "Ga29": [1.17, 5.39, -4.15], "Ga8": [3.38, 2.31, -5.73], "O82": [-5.28, -5.01, -0.92], "O235": [4.6, 0.95, -5.86], "Hf171": [-4.86, -5.32, 3.43], "O253": [3.64, 3.82, -6.72]}}, "higher_forms_without_the_electronic_search": {"HSE06": [{"eV_higher": 0.13, "net_spin_moment_mu_B": 0, "new_bonds_angstrom": {"Ga11–O195": 1.95, "Zn42–O69": 2.03, "Zn51–O95": 2.18, "Zn51–O210": 2.09, "O64–Hf173": 2.04, "O73–Hf164": 2.31, "O88–Hf174": 2.15, "O89–Hf174": 2.21, "O117–N261": 1.24, "O120–Hf177": 2.26, "O136–Hf146": 2.18, "O139–Hf174": 2.05, "Hf163–O187": 2.44, "Hf166–O184": 2.38, "Hf171–O255": 2.16, "Hf172–O201": 2.13, "Hf174–N261": 2.41, "Hf177–O239": 2.19, "O210–N261": 1.23}, "broken_bonds_angstrom": {"Ga2–O91": 2.76, "Ga2–O195": 3.15, "Ga8–O211": 3.0, "Ga15–O182": 2.65, "Ga20–O82": 3.22, "In39–O181": 2.71, "Zn42–O112": 3.7, "Zn43–O69": 3.0, "Zn57–O73": 2.45, "O64–Hf159": 3.46, "O88–Hf163": 4.92, "O97–Hf172": 3.81, "O117–Hf164": 4.82, "O117–Hf174": 3.02, "O120–Hf153": 2.95, "O129–Hf179": 3.15, "O136–Hf171": 3.08, "O139–Hf180": 3.93, "O140–Hf179": 3.36, "Hf146–O239": 3.44, "Hf154–O217": 2.91, "Hf161–O210": 3.77, "Hf164–O201": 3.5, "Hf166–O221": 3.46, "Hf173–O210": 4.28, "Hf174–O210": 3.4, "Hf176–O221": 3.11, "Hf177–O232": 3.13}}], "r²SCAN": [{"eV_higher": 0.07, "net_spin_moment_mu_B": 0, "new_bonds_angstrom": {"Ga11–O195": 1.92, "Zn51–O95": 2.13, "Zn51–O210": 2.12, "O64–Hf173": 2.06, "O73–Hf164": 2.48, "O88–Hf174": 2.16, "O89–Hf174": 2.18, "O117–N261": 1.25, "O120–Hf177": 2.26, "O139–Hf174": 2.03, "Hf163–O187": 2.45, "Hf166–O184": 2.41, "Hf171–O255": 2.22, "Hf172–O201": 2.14, "Hf174–N261": 2.43, "Hf177–O239": 2.26, "O210–N261": 1.25}, "broken_bonds_angstrom": {"Ga2–O91": 2.59, "Ga2–O195": 2.91, "Ga20–O82": 2.4, "In28–O90": 2.88, "Zn57–O73": 2.42, "O64–Hf159": 3.31, "O88–Hf163": 4.83, "O97–Hf172": 3.74, "O117–Hf164": 4.81, "O117–Hf174": 3.13, "O120–Hf153": 2.97, "O129–Hf179": 3.23, "O139–Hf180": 3.82, "O140–Hf179": 3.33, "Hf146–O239": 3.23, "Hf154–O217": 2.92, "Hf161–O210": 3.46, "Hf164–O201": 3.49, "Hf173–O210": 4.26, "Hf174–O210": 3.37, "Hf176–O221": 3.0, "Hf177–O232": 3.04}}]}}, {"charge": "+4", "formation_energy_eV": {"HSE06": -5.22, "HISS": -7.3, "r²SCAN": -1.29}, "in_HSE06": {"net_spin_moment_mu_B": 1, "atoms": [{"atom": "N261", "bonds_angstrom": {"O210": 1.323, "O117": 1.331, "Zn51": 2.002}, "bond_angles_degrees": [109.2, 120.0, 122.9], "iao_charge": 0.01}, {"atom": "Ga2", "bonds_angstrom": {"O90": 1.817, "O249": 1.878, "O212": 1.883, "O78": 1.884}, "bond_angles_degrees": [93.1, 96.5, 102.6, 107.9, 112.1, 141.3], "iao_charge": 1.06, "iao_charge_in_the_clean_stack": 1.06}, {"atom": "O195", "bonds_angstrom": {"Ga11": 1.948, "Ga15": 2.032, "Hf143": 2.199, "Hf144": 2.414}, "bond_angles_degrees": [86.0, 90.2, 95.7, 98.7, 123.4, 148.3], "iao_charge": -0.8, "iao_charge_in_the_clean_stack": -0.8}, {"atom": "O64", "bonds_angstrom": {"Hf173": 2.062, "Hf146": 2.126, "Hf180": 2.251}, "bond_angles_degrees": [93.8, 125.9, 128.3], "iao_charge": -0.8, "iao_charge_in_the_clean_stack": -0.82}, {"atom": "Hf159", "bonds_angstrom": {"O140": 2.026, "O217": 2.039, "O129": 2.062, "O131": 2.063, "O198": 2.175, "O214": 2.265}, "iao_charge": 1.57, "iao_charge_in_the_clean_stack": 1.58}, {"atom": "O88", "bonds_angstrom": {"Hf164": 1.992, "Hf178": 2.163, "Hf174": 2.21}, "bond_angles_degrees": [105.8, 119.5, 133.1], "iao_charge": -0.8, "iao_charge_in_the_clean_stack": -0.76}, {"atom": "Hf163", "bonds_angstrom": {"O202": 2.042, "O223": 2.077, "O252": 2.1, "O97": 2.131, "O194": 2.166, "O232": 2.41, "O127": 2.442, "O187": 2.517}, "iao_charge": 1.54, "iao_charge_in_the_clean_stack": 1.51}, {"atom": "O97", "bonds_angstrom": {"Hf178": 2.047, "Hf179": 2.096, "Hf163": 2.131}, "bond_angles_degrees": [99.7, 109.6, 150.6], "iao_charge": -0.76, "iao_charge_in_the_clean_stack": -0.77}], "new_bonds_angstrom": {"Ga11–O195": 1.95, "Zn51–O95": 2.18, "Zn51–N261": 2.0, "O64–Hf173": 2.06, "O88–Hf174": 2.21, "O89–Hf174": 2.19, "O117–N261": 1.33, "O120–Hf177": 2.26, "O139–Hf174": 2.04, "Hf163–O187": 2.52, "Hf166–O184": 2.43, "Hf171–O255": 2.24, "Hf172–O201": 2.17, "Hf177–O239": 2.25, "O210–N261": 1.32}, "broken_bonds_angstrom": {"Ga2–O195": 2.77, "O64–Hf159": 3.23, "O88–Hf163": 4.62, "O97–Hf172": 3.7, "O117–Hf164": 4.36, "O120–Hf153": 2.98, "O129–Hf179": 3.22, "O139–Hf180": 3.69, "O140–Hf179": 3.32, "Hf146–O239": 3.19, "Hf154–O217": 2.9, "Hf164–O201": 3.32, "Hf166–O221": 3.22, "Hf173–O210": 3.23, "Hf177–O232": 3.11}, "largest_move_of_a_host_atom_angstrom": {"within 5 Å": 2.28, "beyond": 1.22}, "hirshfeld_spins": {"N261": 0.55, "O210": 0.18, "O117": 0.14}, "hyperfine_couplings_MHz": [{"atom": "N261", "isotope": "N-14", "isotropic": 49.9, "principal_values": [10.7, 11.6, 127.5]}, {"atom": "O210", "isotope": "O-17", "isotropic": -29.1, "principal_values": [-92.4, 0.8, 4.2]}, {"atom": "O117", "isotope": "O-17", "isotropic": -19.0, "principal_values": [-69.0, 4.6, 7.5]}, {"atom": "Hf161", "isotope": "Hf-177", "isotropic": 18.7, "principal_values": [14.9, 15.0, 26.3]}], "localised_orbitals": [{"eV": 0.55, "spin": "up", "filling": 1.0, "share_on_the_near_atoms": 0.94, "largest_shares": {"N261": 0.42, "O210": 0.21, "O117": 0.18}}, {"eV": 3.94, "spin": "down", "filling": 0.0, "share_on_the_near_atoms": 0.93, "largest_shares": {"N261": 0.48, "O210": 0.16, "O117": 0.13}}], "included_correction_for_periodic_images_eV": 0.74, "near_atoms_angstrom": {"N261": [0.15, -0.42, 0.06], "O117": [0.52, 0.43, 1.02], "O210": [-0.2, -1.57, 0.62], "Zn51": [0.94, -0.4, -1.78], "Ga11": [-2.28, 1.57, -0.39], "Hf174": [-1.08, 0.1, 2.58], "O191": [-0.94, 2.55, -1.03], "O130": [-2.1, 1.48, 1.46], "O114": [2.28, -1.8, -0.7], "O78": [-2.79, 0.18, -1.4], "Hf178": [2.38, 0.41, 2.28], "O95": [-0.07, 0.64, -3.41], "O113": [3.41, 0.42, 0.53], "Hf161": [1.5, -3.06, 0.84], "O88": [0.66, 1.24, 3.31], "O137": [2.43, -1.63, 2.16], "O209": [1.09, -1.91, -3.08], "O196": [2.68, 0.31, -2.67], "Hf173": [-1.5, -3.01, 3.19], "O195": [-3.9, 2.62, -0.13], "Hf143": [-3.2, 3.24, 1.86], "Ga2": [-4.47, 0.72, -2.07], "Hf144": [5.01, 1.69, 0.64], "O212": [4.9, 1.47, -1.5], "O97": [3.61, 0.46, 3.92], "Hf164": [0.47, 2.43, 4.9], "O249": [-3.84, 1.52, -3.64], "O90": [-5.25, -0.86, -2.52], "Hf146": [-0.15, 5.24, 3.12], "O198": [-0.83, 3.95, 4.68], "O252": [3.48, -2.04, 4.86], "O64": [-0.72, -4.32, 4.58], "O129": [-3.57, 4.05, 3.64], "Hf179": [4.82, 2.17, 3.82], "Ga15": [-4.98, 4.28, -0.61], "O187": [-4.77, 0.88, 4.87], "Hf163": [4.23, -0.32, 5.8], "O202": [2.62, 0.54, 6.72], "O131": [-2.58, 2.55, 6.45], "Hf180": [0.37, -3.75, 6.47], "Hf159": [-2.79, 4.38, 5.52], "O232": [-4.86, -1.77, 5.56], "O127": [4.49, 2.11, 5.85], "O214": [-3.84, -4.71, 4.9], "O194": [3.78, -1.78, 7.34], "O140": [-4.65, 3.94, 6.18], "O217": [-2.67, -5.26, 7.03], "O223": [5.47, 0.17, 7.39]}}, "higher_forms_without_the_electronic_search": {"r²SCAN": [{"eV_higher": 0.09, "net_spin_moment_mu_B": 1, "new_bonds_angstrom": {"Ga11–O195": 1.94, "Zn51–O95": 2.16, "Zn51–N261": 2.0, "O64–Hf173": 2.04, "O73–Hf164": 2.63, "O88–Hf174": 2.21, "O89–Hf174": 2.2, "O117–N261": 1.34, "O120–Hf177": 2.22, "O139–Hf174": 2.05, "Hf163–O187": 2.54, "Hf166–O184": 2.47, "Hf171–O255": 2.31, "Hf172–O201": 2.19, "O210–N261": 1.35}, "broken_bonds_angstrom": {"Ga2–O195": 2.77, "In28–O90": 2.82, "O64–Hf159": 3.0, "O88–Hf163": 4.57, "O97–Hf172": 3.66, "O117–Hf164": 4.33, "O120–Hf153": 3.04, "O129–Hf179": 3.21, "O139–Hf180": 3.61, "O140–Hf179": 3.31, "Hf154–O217": 2.86, "Hf164–O201": 3.33, "Hf173–O210": 3.23, "Hf177–O232": 2.92}}, {"eV_higher": 0.37, "net_spin_moment_mu_B": 1, "new_bonds_angstrom": {"Ga11–O195": 1.96, "In28–O210": 2.34, "Zn51–O95": 2.13, "Zn51–N261": 2.06, "O64–Hf173": 2.07, "O73–Hf164": 2.57, "O88–Hf174": 2.18, "O89–Hf174": 2.16, "O117–Hf161": 2.55, "O117–N261": 1.42, "O120–Hf177": 2.28, "O139–Hf174": 2.07, "Hf163–O187": 2.49, "Hf166–O184": 2.43, "Hf171–O255": 2.23, "Hf172–O201": 2.15, "Hf177–O239": 2.27, "O210–N261": 1.3}, "broken_bonds_angstrom": {"Ga2–O91": 2.58, "Ga2–O195": 2.82, "In28–O90": 3.1, "Zn57–O73": 2.32, "O64–Hf159": 3.23, "O88–Hf163": 4.79, "O97–Hf172": 3.73, "O117–Hf164": 4.71, "O120–Hf153": 2.95, "O129–Hf179": 3.22, "O139–Hf180": 3.69, "O140–Hf179": 3.33, "Hf146–O239": 3.17, "Hf154–O217": 2.89, "Hf164–O201": 3.39, "Hf173–O210": 3.81, "Hf174–O210": 3.41, "Hf177–O232": 3.1}}, {"eV_higher": 0.41, "net_spin_moment_mu_B": 1, "new_bonds_angstrom": {"Ga11–O195": 1.95, "Zn51–O117": 2.03, "O64–Hf173": 2.08, "O73–Hf164": 2.47, "O88–Hf174": 2.13, "O89–Hf174": 2.2, "O117–N261": 1.36, "O120–Hf177": 2.27, "O139–Hf174": 2.06, "Hf163–O187": 2.42, "Hf166–O184": 2.42, "Hf171–O255": 2.22, "Hf172–O201": 2.12, "Hf174–N261": 2.26, "Hf177–O239": 2.29, "O210–N261": 1.32}, "broken_bonds_angstrom": {"Ga2–O195": 2.8, "In28–O90": 2.87, "Zn57–O73": 2.48, "O64–Hf159": 3.24, "O88–Hf163": 4.78, "O97–Hf172": 3.78, "O117–Hf164": 4.91, "O117–Hf174": 3.09, "O120–Hf153": 2.98, "O129–Hf179": 3.27, "O139–Hf180": 3.72, "O140–Hf179": 3.37, "Hf146–O239": 3.12, "Hf154–O217": 2.9, "Hf164–O201": 3.5, "Hf173–O210": 3.53, "Hf174–O210": 3.29, "Hf176–O221": 2.9, "Hf177–O232": 3.02}}]}}, {"charge": "+3", "formation_energy_eV": {"HSE06": -3.2, "HISS": -4.67, "r²SCAN": -0.21}, "in_HSE06": {"net_spin_moment_mu_B": 0, "atoms": [{"atom": "N261", "bonds_angstrom": {"O117": 1.416, "O210": 1.422, "Ga11": 1.998, "Zn51": 2.006}, "bond_angles_degrees": [96.9, 102.6, 108.0, 112.1, 117.6, 119.2], "iao_charge": -0.23}, {"atom": "O64", "bonds_angstrom": {"Hf173": 2.071, "Hf146": 2.139, "Hf180": 2.262}, "bond_angles_degrees": [93.0, 124.7, 130.0], "iao_charge": -0.81, "iao_charge_in_the_clean_stack": -0.82}, {"atom": "Hf159", "bonds_angstrom": {"O140": 2.034, "O217": 2.063, "O129": 2.071, "O131": 2.075, "O198": 2.168, "O214": 2.239}, "iao_charge": 1.57, "iao_charge_in_the_clean_stack": 1.58}, {"atom": "O88", "bonds_angstrom": {"Hf164": 1.967, "Hf178": 2.187, "Hf174": 2.2}, "bond_angles_degrees": [102.2, 122.0, 135.6], "iao_charge": -0.78, "iao_charge_in_the_clean_stack": -0.76}, {"atom": "Hf163", "bonds_angstrom": {"O202": 2.057, "O223": 2.082, "O252": 2.096, "O97": 2.106, "O194": 2.178, "O232": 2.386, "O127": 2.436, "O187": 2.537}, "iao_charge": 1.54, "iao_charge_in_the_clean_stack": 1.51}, {"atom": "O97", "bonds_angstrom": {"Hf178": 2.068, "Hf179": 2.081, "Hf163": 2.106}, "bond_angles_degrees": [101.1, 109.0, 149.6], "iao_charge": -0.76, "iao_charge_in_the_clean_stack": -0.77}, {"atom": "Hf172", "bonds_angstrom": {"O187": 2.012, "O232": 2.019, "O242": 2.077, "O243": 2.087, "O201": 2.162, "O89": 2.201}, "iao_charge": 1.51, "iao_charge_in_the_clean_stack": 1.55}, {"atom": "O117", "bonds_angstrom": {"N261": 1.416, "Hf178": 2.155, "Hf174": 2.221}, "bond_angles_degrees": [92.0, 102.6, 133.4], "iao_charge": -0.51, "iao_charge_in_the_clean_stack": -0.76}], "new_bonds_angstrom": {"Ga11–N261": 2.0, "Zn51–N261": 2.01, "O64–Hf173": 2.07, "O88–Hf174": 2.2, "O89–Hf174": 2.26, "O117–N261": 1.42, "O120–Hf177": 2.28, "O139–Hf174": 2.04, "Hf163–O187": 2.54, "Hf166–O184": 2.47, "Hf171–O255": 2.31, "Hf172–O201": 2.16, "Hf177–O239": 2.23, "O210–N261": 1.42}, "broken_bonds_angstrom": {"O64–Hf159": 3.19, "O88–Hf163": 4.52, "O97–Hf172": 3.67, "O117–Hf164": 4.22, "O120–Hf153": 2.95, "O129–Hf179": 3.19, "O139–Hf180": 3.61, "O140–Hf179": 3.26, "Hf146–O239": 3.27, "Hf154–O217": 2.9, "Hf164–O201": 3.29, "Hf166–O221": 3.18, "Hf173–O210": 3.22, "Hf177–O232": 3.12}, "largest_move_of_a_host_atom_angstrom": {"within 5 Å": 2.14, "beyond": 1.15}, "localised_orbitals": [{"eV": 0.55, "spin": "both", "filling": 1.0, "share_on_the_near_atoms": 0.92, "largest_shares": {"N261": 0.33, "O210": 0.18, "O117": 0.16, "Zn51": 0.06}}], "included_correction_for_periodic_images_eV": 0.4, "near_atoms_angstrom": {"N261": [0.04, -0.18, 0.08], "O117": [0.62, 0.6, 1.11], "O210": [-0.21, -1.42, 0.73], "Ga11": [-1.5, 1.05, -0.31], "Zn51": [1.09, -0.41, -1.61], "Hf174": [-0.97, 0.02, 2.55], "O130": [-2.05, 1.4, 1.44], "O191": [-0.89, 2.54, -1.07], "O78": [-2.64, 0.11, -1.31], "O114": [2.32, -1.77, -0.68], "Hf178": [2.42, 0.41, 2.28], "Hf161": [1.47, -2.97, 0.86], "O113": [3.43, 0.4, 0.55], "O95": [-0.09, 0.71, -3.47], "O137": [2.44, -1.62, 2.2], "O88": [0.7, 1.16, 3.42], "O209": [1.07, -1.86, -3.02], "O196": [2.69, 0.34, -2.66], "O89": [-2.72, -1.38, 2.32], "Hf173": [-1.52, -3.06, 3.17], "O201": [-2.03, 0.35, 4.24], "O97": [3.67, 0.45, 3.93], "Hf164": [0.45, 2.39, 4.93], "Hf172": [-3.87, -0.77, 4.09], "O243": [-2.52, -2.19, 4.81], "Hf146": [-0.18, 5.2, 3.04], "O198": [-0.83, 3.91, 4.62], "O242": [-5.43, -1.34, 2.85], "O252": [3.5, -2.06, 4.86], "O64": [-0.72, -4.38, 4.55], "O129": [-3.54, 3.98, 3.54], "Hf179": [4.86, 2.16, 3.83], "O187": [-4.72, 0.88, 4.87], "Hf163": [4.25, -0.34, 5.79], "O202": [2.63, 0.51, 6.72], "O131": [-2.56, 2.54, 6.43], "Hf180": [0.37, -3.78, 6.44], "Hf159": [-2.79, 4.35, 5.44], "O232": [-4.86, -1.78, 5.54], "O127": [4.51, 2.08, 5.85], "O214": [-3.84, -4.76, 4.85], "O194": [3.8, -1.81, 7.33], "O140": [-4.64, 3.91, 6.14], "O217": [-2.66, -5.29, 6.99], "O223": [5.5, 0.14, 7.39]}}, "higher_forms_without_the_electronic_search": {"HSE06": [{"eV_higher": 0.6, "net_spin_moment_mu_B": 2, "new_bonds_angstrom": {"Ga11–O195": 1.94, "Zn51–O95": 2.22, "Zn51–N261": 1.96, "O64–Hf173": 2.22, "O73–Hf164": 2.6, "O88–Hf174": 2.22, "O89–Hf174": 2.18, "O117–N261": 1.23, "O120–Hf177": 2.25, "Hf163–O187": 2.7, "Hf166–O184": 2.44, "Hf171–O255": 2.36, "Hf172–O201": 2.29}, "broken_bonds_angstrom": {"Ga2–O195": 2.76, "O88–Hf163": 4.55, "O97–Hf172": 3.66, "O117–Hf164": 4.3, "O120–Hf153": 3.01, "O129–Hf179": 3.18, "O140–Hf179": 3.28, "Hf164–O201": 3.29, "Hf166–O221": 3.14}}], "r²SCAN": [{"eV_higher": 0.15, "net_spin_moment_mu_B": 0, "new_bonds_angstrom": {"Ga11–O210": 1.99, "Zn51–O95": 2.22, "Zn51–O210": 2.0, "O64–Hf173": 2.08, "O88–Hf174": 2.22, "O89–Hf174": 2.28, "O117–N261": 1.42, "O120–Hf177": 2.29, "O139–Hf174": 2.05, "Hf161–N261": 2.46, "Hf163–O187": 2.5, "Hf166–O184": 2.49, "Hf171–O255": 2.29, "Hf172–O201": 2.14, "Hf177–O239": 2.22, "O210–N261": 1.46}, "broken_bonds_angstrom": {"Ga2–O195": 2.48, "In28–O90": 2.98, "O64–Hf159": 3.25, "O88–Hf163": 4.64, "O97–Hf172": 3.69, "O117–Hf164": 4.4, "O120–Hf153": 2.93, "O129–Hf179": 3.19, "O139–Hf180": 3.62, "O140–Hf179": 3.28, "Hf146–O239": 3.3, "Hf154–O217": 2.89, "Hf161–O210": 3.39, "Hf164–O201": 3.33, "Hf173–O210": 4.38, "Hf174–O210": 3.17, "Hf177–O232": 3.09}}, {"eV_higher": 0.34, "net_spin_moment_mu_B": 2, "new_bonds_angstrom": {"Ga11–O195": 1.95, "Zn51–O95": 2.19, "Zn51–N261": 1.95, "O64–Hf173": 2.26, "O73–Hf164": 2.59, "O88–Hf174": 2.21, "O89–Hf174": 2.2, "O117–N261": 1.25, "O120–Hf177": 2.26, "Hf163–O187": 2.72, "Hf166–O184": 2.45, "Hf171–O255": 2.35, "Hf172–O201": 2.3}, "broken_bonds_angstrom": {"Ga2–O195": 2.73, "O88–Hf163": 4.53, "O97–Hf172": 3.66, "O117–Hf164": 4.3, "O120–Hf153": 3.0, "O129–Hf179": 3.17, "O140–Hf179": 3.28, "Hf164–O201": 3.28}}, {"eV_higher": 0.43, "net_spin_moment_mu_B": 0, "new_bonds_angstrom": {"Ga11–O195": 2.02, "Zn51–O95": 2.21, "Zn51–N261": 2.05, "O64–Hf173": 2.1, "O73–Hf164": 2.69, "O88–Hf174": 2.26, "O89–Hf174": 2.25, "O117–N261": 1.46, "O120–Hf177": 2.28, "O139–Hf174": 2.09, "Hf163–O187": 2.52, "Hf166–O184": 2.48, "Hf171–O255": 2.24, "Hf172–O201": 2.12, "Hf177–O239": 2.25, "O210–N261": 1.44}, "broken_bonds_angstrom": {"Ga2–O195": 2.7, "In28–O90": 2.82, "Zn51–O196": 2.41, "O64–Hf159": 3.22, "O88–Hf163": 4.58, "O97–Hf172": 3.72, "O117–Hf164": 4.34, "O120–Hf153": 2.96, "O129–Hf179": 3.2, "O139–Hf180": 3.63, "O140–Hf179": 3.32, "Hf146–O239": 3.16, "Hf154–O217": 2.84, "Hf164–O201": 3.33, "Hf173–O210": 2.89, "Hf177–O232": 3.15}}, {"eV_higher": 0.64, "net_spin_moment_mu_B": 0, "new_bonds_angstrom": {"Ga11–O195": 2.15, "Ga11–N261": 2.16, "Zn51–N261": 1.97, "O64–Hf173": 2.17, "O88–Hf174": 2.22, "O89–Hf174": 2.22, "O117–N261": 1.25, "O120–Hf177": 2.32, "O139–Hf174": 2.13, "Hf163–O187": 2.51, "Hf166–O184": 2.5, "Hf171–O255": 2.28, "Hf172–O201": 2.13, "Hf177–O239": 2.27}, "broken_bonds_angstrom": {"Ga2–O195": 2.62, "In28–O90": 2.81, "O64–Hf159": 3.22, "O88–Hf163": 4.61, "O97–Hf172": 3.7, "O117–Hf164": 4.39, "O120–Hf153": 2.9, "O129–Hf179": 3.16, "O139–Hf180": 3.44, "O140–Hf179": 3.26, "Hf146–O239": 3.13, "Hf154–O217": 2.9, "Hf164–O201": 3.31, "Hf177–O232": 3.08}}, {"eV_higher": 0.83, "net_spin_moment_mu_B": 0, "new_bonds_angstrom": {"Ga11–O89": 1.9, "Ga11–O91": 1.84, "Zn51–N261": 1.99, "Zn60–O213": 2.29, "O64–Hf173": 2.2, "O136–Hf147": 2.27, "Hf174–N261": 2.52, "O191–N261": 1.22}, "broken_bonds_angstrom": {"Ga2–O91": 2.74, "Ga11–O191": 3.82, "Zn41–O191": 2.84, "O64–Hf180": 2.97}}, {"eV_higher": 1.42, "net_spin_moment_mu_B": 2, "new_bonds_angstrom": {"Ga11–O195": 1.86, "Ga33–O197": 2.28, "Zn51–O78": 1.93, "Zn51–O95": 2.03, "Zn51–N261": 2.07, "O64–Hf173": 2.17, "O89–Hf174": 2.26, "O114–N261": 1.24, "O136–Hf147": 2.66, "Hf161–N261": 2.4, "Hf166–O184": 2.78, "Hf171–O255": 2.36}, "broken_bonds_angstrom": {"Ga2–O78": 3.46, "Ga2–O91": 3.03, "Ga15–O195": 2.62, "Zn51–O114": 2.75, "Zn51–O196": 3.38, "O117–Hf164": 3.36, "O129–Hf179": 2.93, "O140–Hf179": 2.94, "Hf143–O195": 2.84, "Hf171–O182": 3.12}}, {"eV_higher": 1.85, "net_spin_moment_mu_B": 0, "new_bonds_angstrom": {"Ga11–O195": 1.94, "Zn51–N261": 2.04, "O64–Hf173": 2.04, "O89–Hf174": 2.06, "O117–N261": 1.45, "O136–Hf147": 2.45, "Hf166–O184": 2.7, "Hf173–O214": 2.19, "Hf174–N261": 2.22, "O210–N261": 1.49}, "broken_bonds_angstrom": {"Ga2–O91": 2.98, "Ga2–O195": 2.85, "Zn55–O182": 3.02, "O88–Hf163": 3.12, "O117–Hf164": 3.78, "O129–Hf179": 3.01, "O140–Hf179": 3.0, "Hf159–O214": 2.91, "Hf173–O210": 3.79}}]}}, {"charge": "+2", "formation_energy_eV": {"HSE06": -0.97, "HISS": -1.98, "r²SCAN": 0.94}, "in_HSE06": {"net_spin_moment_mu_B": 1, "atoms": [{"atom": "N261", "bonds_angstrom": {"O117": 1.319, "Zn51": 1.901, "Ga11": 1.923}, "bond_angles_degrees": [111.5, 122.3, 125.9], "iao_charge": -0.45}, {"atom": "O88", "bonds_angstrom": {"Hf164": 2.018, "Hf178": 2.113, "Hf174": 2.217}, "bond_angles_degrees": [109.6, 123.2, 125.9], "iao_charge": -0.8, "iao_charge_in_the_clean_stack": -0.76}, {"atom": "Hf163", "bonds_angstrom": {"O202": 2.041, "O223": 2.088, "O97": 2.109, "O252": 2.11, "O194": 2.194, "O232": 2.324, "O127": 2.444, "O187": 2.683}, "iao_charge": 1.54, "iao_charge_in_the_clean_stack": 1.51}, {"atom": "O97", "bonds_angstrom": {"Hf178": 2.085, "Hf163": 2.109, "Hf179": 2.111}, "bond_angles_degrees": [101.8, 108.9, 149.2], "iao_charge": -0.78, "iao_charge_in_the_clean_stack": -0.77}, {"atom": "Hf172", "bonds_angstrom": {"O187": 2.01, "O243": 2.033, "O232": 2.06, "O242": 2.08, "O89": 2.122, "O201": 2.276}, "iao_charge": 1.51, "iao_charge_in_the_clean_stack": 1.55}, {"atom": "O117", "bonds_angstrom": {"N261": 1.319, "Hf174": 2.238, "Hf178": 2.254}, "bond_angles_degrees": [103.9, 106.5, 143.2], "iao_charge": -0.4, "iao_charge_in_the_clean_stack": -0.76}, {"atom": "Hf164", "bonds_angstrom": {"O221": 1.927, "O198": 1.962, "O248": 1.997, "O88": 2.018, "O73": 2.666}, "iao_charge": 1.58, "iao_charge_in_the_clean_stack": 1.61}, {"atom": "O120", "bonds_angstrom": {"Hf168": 2.02, "Hf154": 2.129, "Hf177": 2.268}, "bond_angles_degrees": [95.2, 96.7, 149.1], "iao_charge": -0.79, "iao_charge_in_the_clean_stack": -0.8}], "new_bonds_angstrom": {"Ga11–N261": 1.92, "Zn51–N261": 1.9, "O64–Hf173": 2.22, "O73–Hf164": 2.67, "O88–Hf174": 2.22, "O89–Hf174": 2.21, "O117–N261": 1.32, "O120–Hf177": 2.27, "Hf163–O187": 2.68, "Hf166–O184": 2.45, "Hf171–O255": 2.46, "Hf172–O201": 2.28}, "broken_bonds_angstrom": {"O88–Hf163": 4.46, "O97–Hf172": 3.66, "O117–Hf164": 4.2, "O120–Hf153": 2.98, "O129–Hf179": 3.21, "O140–Hf179": 3.27, "Hf164–O201": 3.27, "Hf166–O221": 3.11}, "largest_move_of_a_host_atom_angstrom": {"within 5 Å": 2.06, "beyond": 1.12}, "hirshfeld_spins": {"N261": 0.6, "O117": 0.24}, "hyperfine_couplings_MHz": [{"atom": "O117", "isotope": "O-17", "isotropic": -25.2, "principal_values": [-110.5, 16.1, 18.8]}, {"atom": "N261", "isotope": "N-14", "isotropic": 33.6, "principal_values": [-3.6, -1.3, 105.6]}, {"atom": "Ga11", "isotope": "Ga-69", "isotropic": -90.4, "principal_values": [-94.1, -91.5, -85.7]}, {"atom": "Zn51", "isotope": "Zn-67", "isotropic": -34.7, "principal_values": [-38.7, -34.8, -30.7]}], "localised_orbitals": [{"eV": 0.14, "spin": "up", "filling": 1.0, "share_on_the_near_atoms": 0.64, "largest_shares": {"N261": 0.25, "O117": 0.15, "O85": 0.06, "O76": 0.05}}, {"eV": 0.37, "spin": "up", "filling": 1.0, "share_on_the_near_atoms": 0.74, "largest_shares": {"N261": 0.29, "O117": 0.19, "O191": 0.11, "O76": 0.09}}, {"eV": 0.47, "spin": "down", "filling": 1.0, "share_on_the_near_atoms": 0.84, "largest_shares": {"N261": 0.28, "O117": 0.19, "Zn51": 0.08, "O114": 0.07}}, {"eV": 3.69, "spin": "down", "filling": 0.0, "share_on_the_near_atoms": 0.89, "largest_shares": {"N261": 0.48, "O117": 0.19}}], "included_correction_for_periodic_images_eV": 0.18, "near_atoms_angstrom": {"N261": [0.13, 0.42, -0.24], "O117": [0.59, 0.56, 0.99], "Zn51": [1.16, -0.38, -1.62], "Ga11": [-1.57, 1.28, -0.45], "Hf174": [-1.07, -0.05, 2.36], "O210": [-0.36, -1.86, 1.79], "O130": [-2.02, 1.41, 1.37], "O114": [2.16, -1.79, -0.58], "O78": [-2.68, 0.19, -1.34], "O191": [-1.15, 2.84, -1.2], "Hf178": [2.45, 0.34, 2.26], "O113": [3.39, 0.39, 0.47], "Hf161": [1.31, -3.02, 1.0], "O88": [0.71, 0.8, 3.37], "O95": [-0.12, 0.79, -3.54], "O137": [2.41, -1.66, 2.23], "O209": [1.06, -1.82, -3.02], "O196": [2.75, 0.31, -2.71], "O89": [-2.88, -1.31, 2.28], "O201": [-1.82, 0.03, 4.19], "O73": [1.68, 3.9, 3.19], "Hf164": [0.59, 2.14, 4.87], "O97": [3.68, 0.4, 3.94], "Hf172": [-3.89, -0.9, 4.1], "O198": [-0.76, 3.55, 4.63], "O243": [-2.6, -2.31, 4.78], "O221": [-0.18, 0.98, 6.21], "O252": [3.41, -2.12, 4.91], "O242": [5.5, -1.44, 2.9], "Hf179": [4.93, 2.1, 3.81], "O187": [-4.59, 0.84, 4.83], "O248": [2.18, 3.06, 5.65], "Hf163": [4.25, -0.4, 5.8], "O202": [2.67, 0.47, 6.75], "Hf168": [2.97, 4.76, 4.64], "O127": [4.57, 2.02, 5.83], "O232": [-4.97, -1.88, 5.56], "Hf177": [3.94, -3.62, 6.23], "O194": [3.85, -1.87, 7.38], "O120": [3.92, 5.12, 6.39], "O223": [-5.47, 0.13, 7.36], "Hf154": [-5.32, 4.99, 7.58]}}, "higher_forms_without_the_electronic_search": {"r²SCAN": [{"eV_higher": 0.77, "net_spin_moment_mu_B": 1, "new_bonds_angstrom": {"Ga11–N261": 2.0, "Zn51–O95": 2.14, "Zn51–N261": 2.33, "Zn60–O213": 2.27, "O64–Hf173": 2.23, "O73–Hf164": 2.53, "O88–Hf174": 2.13, "O89–Hf174": 2.25, "O117–N261": 1.34, "O120–Hf177": 2.3, "Hf163–O187": 2.63, "Hf166–O184": 2.47, "Hf171–O255": 2.42, "Hf172–O201": 2.27, "Hf174–N261": 2.51}, "broken_bonds_angstrom": {"In23–O114": 2.91, "O88–Hf163": 4.53, "O97–Hf172": 3.74, "O117–Hf164": 4.16, "O117–Hf174": 3.31, "O120–Hf153": 2.97, "O129–Hf179": 3.22, "O140–Hf179": 3.3, "Hf164–O201": 3.34}}, {"eV_higher": 1.04, "net_spin_moment_mu_B": 1, "new_bonds_angstrom": {"Ga11–O117": 1.95, "Zn51–N261": 1.95, "O64–Hf173": 2.27, "O73–Hf164": 2.52, "O88–Hf174": 2.16, "O89–Hf174": 2.17, "O117–N261": 1.34, "O120–Hf177": 2.28, "Hf163–O187": 2.61, "Hf166–O184": 2.48, "Hf171–O255": 2.38, "Hf172–O201": 2.25, "Hf178–N261": 2.33}, "broken_bonds_angstrom": {"O88–Hf163": 4.65, "O97–Hf172": 3.77, "O117–Hf164": 4.58, "O117–Hf178": 3.12, "O120–Hf153": 2.97, "O129–Hf179": 3.27, "O140–Hf179": 3.36, "Hf164–O201": 3.32}}, {"eV_higher": 1.33, "net_spin_moment_mu_B": 1, "new_bonds_angstrom": {"Ga11–O195": 1.86, "Zn51–O78": 1.98, "Zn51–O95": 2.03, "Zn51–N261": 1.95, "O64–Hf173": 2.2, "O89–Hf174": 2.24, "O114–N261": 1.37, "O136–Hf147": 2.81, "Hf161–N261": 2.21, "Hf166–O184": 2.82, "Hf171–O255": 2.4}, "broken_bonds_angstrom": {"Ga2–O78": 3.38, "Ga2–O91": 2.95, "Ga15–O195": 2.56, "Zn51–O114": 2.85, "Zn51–O196": 3.22, "O117–Hf164": 3.28, "O129–Hf179": 2.92, "O140–Hf179": 2.95, "Hf143–O195": 2.87, "Hf171–O182": 3.04}}, {"eV_higher": 1.69, "net_spin_moment_mu_B": 1, "new_bonds_angstrom": {"Ga11–N261": 1.98, "Zn51–N261": 1.94, "O64–Hf173": 2.08, "O89–Hf174": 2.1, "O136–Hf147": 2.56, "O210–N261": 1.36}, "broken_bonds_angstrom": {"Ga2–O91": 2.76, "O64–Hf180": 2.83, "Hf173–O210": 3.6}}]}}, {"charge": "+1", "formation_energy_eV": {"HSE06": 1.66, "HISS": 1.27, "r²SCAN": 2.7}, "in_HSE06": {"net_spin_moment_mu_B": 0, "atoms": [{"atom": "N261", "bonds_angstrom": {"O117": 1.444, "Ga11": 1.865, "Zn51": 1.895}, "bond_angles_degrees": [108.8, 112.9, 116.9], "iao_charge": -0.77}, {"atom": "O88", "bonds_angstrom": {"Hf164": 1.991, "Hf178": 2.123, "Hf174": 2.224}, "bond_angles_degrees": [102.4, 126.5, 127.8], "iao_charge": -0.79, "iao_charge_in_the_clean_stack": -0.76}, {"atom": "Hf163", "bonds_angstrom": {"O202": 2.061, "O97": 2.094, "O223": 2.094, "O252": 2.102, "O194": 2.21, "O232": 2.309, "O127": 2.44, "O187": 2.678}, "iao_charge": 1.53, "iao_charge_in_the_clean_stack": 1.51}, {"atom": "O97", "bonds_angstrom": {"Hf163": 2.094, "Hf179": 2.095, "Hf178": 2.127}, "bond_angles_degrees": [102.1, 108.7, 149.1], "iao_charge": -0.78, "iao_charge_in_the_clean_stack": -0.77}, {"atom": "Hf172", "bonds_angstrom": {"O187": 2.025, "O243": 2.033, "O232": 2.086, "O242": 2.094, "O89": 2.119, "O201": 2.234}, "iao_charge": 1.52, "iao_charge_in_the_clean_stack": 1.55}, {"atom": "O117", "bonds_angstrom": {"N261": 1.444, "Hf174": 2.098, "Hf178": 2.132}, "bond_angles_degrees": [84.4, 106.5, 143.6], "iao_charge": -0.48, "iao_charge_in_the_clean_stack": -0.76}, {"atom": "Hf164", "bonds_angstrom": {"O221": 1.932, "O198": 1.963, "O88": 1.991, "O248": 2.002, "O73": 2.655}, "iao_charge": 1.57, "iao_charge_in_the_clean_stack": 1.61}, {"atom": "O120", "bonds_angstrom": {"Hf168": 2.026, "Hf154": 2.131, "Hf177": 2.263}, "bond_angles_degrees": [95.6, 96.1, 148.4], "iao_charge": -0.8, "iao_charge_in_the_clean_stack": -0.8}], "new_bonds_angstrom": {"Ga11–N261": 1.87, "Zn51–N261": 1.9, "O64–Hf173": 2.28, "O73–Hf164": 2.66, "O88–Hf174": 2.22, "O89–Hf174": 2.34, "O117–N261": 1.44, "O120–Hf177": 2.26, "Hf163–O187": 2.68, "Hf166–O184": 2.47, "Hf171–O255": 2.5, "Hf172–O201": 2.23}, "broken_bonds_angstrom": {"O88–Hf163": 4.41, "O97–Hf172": 3.7, "O117–Hf164": 4.12, "O120–Hf153": 2.98, "O129–Hf179": 3.21, "O140–Hf179": 3.27, "Hf164–O201": 3.29, "Hf166–O221": 3.1, "Hf177–O232": 2.88}, "largest_move_of_a_host_atom_angstrom": {"within 5 Å": 1.99, "beyond": 1.1}, "localised_orbitals": [{"eV": 0.69, "spin": "both", "filling": 1.0, "share_on_the_near_atoms": 0.9, "largest_shares": {"N261": 0.33, "O117": 0.17, "Zn51": 0.11, "O114": 0.09}}, {"eV": 1.44, "spin": "both", "filling": 1.0, "share_on_the_near_atoms": 0.95, "largest_shares": {"N261": 0.51, "O117": 0.2}}], "included_correction_for_periodic_images_eV": 0.0, "near_atoms_angstrom": {"N261": [-0.08, 0.08, -0.05], "O117": [0.68, 0.62, 1.05], "Zn51": [1.01, -0.46, -1.5], "Ga11": [-1.49, 1.23, -0.44], "Hf174": [-0.93, -0.04, 2.22], "O210": [-0.29, -1.93, 1.87], "O130": [-2.04, 1.44, 1.38], "O114": [2.22, -1.81, -0.58], "O78": [-2.65, 0.22, -1.39], "O191": [-1.14, 2.83, -1.17], "Hf178": [2.44, 0.35, 2.23], "Hf161": [1.33, -3.03, 1.01], "O113": [3.45, 0.37, 0.48], "O88": [0.74, 0.79, 3.43], "O95": [-0.15, 0.8, -3.56], "O209": [1.03, -1.83, -2.99], "O137": [2.44, -1.66, 2.23], "O196": [2.67, 0.32, -2.65], "O89": [-2.85, -1.37, 2.24], "O201": [-1.77, -0.01, 4.11], "O73": [1.68, 3.9, 3.2], "Hf164": [0.59, 2.15, 4.88], "O97": [3.71, 0.41, 3.94], "Hf172": [-3.83, -0.87, 4.05], "O243": [-2.58, -2.31, 4.76], "O198": [-0.77, 3.55, 4.64], "O221": [-0.18, 0.99, 6.22], "O242": [-5.48, -1.41, 2.88], "O252": [3.44, -2.11, 4.9], "Hf179": [4.93, 2.1, 3.8], "O187": [-4.56, 0.86, 4.82], "O248": [2.2, 3.06, 5.65], "Hf163": [4.28, -0.4, 5.78], "Hf168": [2.99, 4.76, 4.63], "O202": [2.69, 0.47, 6.75], "O232": [-4.93, -1.84, 5.53], "O127": [4.59, 2.02, 5.83], "Hf177": [3.92, -3.63, 6.22], "O194": [3.86, -1.87, 7.37], "O120": [3.92, 5.12, 6.39], "O223": [-5.46, 0.13, 7.37], "Hf154": [-5.3, 5.0, 7.56]}}, "higher_forms_without_the_electronic_search": {"r²SCAN": [{"eV_higher": 0.34, "net_spin_moment_mu_B": 0, "new_bonds_angstrom": {"Ga11–N261": 1.96, "Zn51–N261": 2.0, "Zn57–O117": 2.18, "O64–Hf173": 2.3, "O73–Hf164": 2.45, "O88–Hf174": 2.1, "O89–Hf174": 2.26, "O117–N261": 1.49, "O120–Hf177": 2.29, "Hf163–O187": 2.62, "Hf166–O184": 2.49, "Hf171–O255": 2.45, "Hf172–O201": 2.23, "Hf174–N261": 2.49}, "broken_bonds_angstrom": {"O88–Hf163": 4.45, "O97–Hf172": 3.77, "O117–Hf164": 3.95, "O117–Hf174": 3.21, "O120–Hf153": 2.97, "O129–Hf179": 3.22, "O140–Hf179": 3.3, "Hf164–O201": 3.33}}, {"eV_higher": 0.46, "net_spin_moment_mu_B": 0, "new_bonds_angstrom": {"Ga3–O78": 2.1, "Ga11–O117": 1.87, "Ga11–N261": 1.9, "In28–N261": 2.2, "Zn51–N261": 1.95, "Zn60–O213": 2.18, "O64–Hf173": 2.26, "O73–Hf164": 2.65, "O78–N261": 1.5, "O88–Hf174": 2.14, "O89–Hf174": 2.35, "O120–Hf177": 2.29, "Hf163–O187": 2.66, "Hf166–O184": 2.46, "Hf171–O255": 2.44, "Hf172–O201": 2.26}, "broken_bonds_angstrom": {"Ga2–O91": 2.58, "Ga11–O78": 2.44, "In23–O114": 3.24, "In28–O78": 2.76, "Zn51–O196": 3.35, "O88–Hf163": 4.29, "O97–Hf172": 3.7, "O117–Hf164": 4.16, "O120–Hf153": 2.97, "O129–Hf179": 3.26, "O140–Hf179": 3.34, "Hf164–O201": 3.33}}, {"eV_higher": 0.78, "net_spin_moment_mu_B": 0, "new_bonds_angstrom": {"Ga11–N261": 1.91, "Zn51–N261": 1.94, "O64–Hf173": 2.11, "O89–Hf174": 2.09, "O117–N261": 1.52, "Hf166–O184": 2.76, "Hf174–N261": 2.32}, "broken_bonds_angstrom": {"O64–Hf180": 2.88, "O89–Hf173": 3.04, "O109–Hf147": 3.05, "O117–Hf164": 3.7}}, {"eV_higher": 1.24, "net_spin_moment_mu_B": 0, "new_bonds_angstrom": {"Ga11–N261": 1.92, "Zn51–N261": 1.93, "O64–Hf173": 2.04, "O89–Hf174": 2.26, "O136–Hf147": 2.6, "Hf174–N261": 2.25, "O210–N261": 1.53}, "broken_bonds_angstrom": {"O64–Hf180": 2.96, "O109–Hf147": 3.05, "Hf173–O210": 3.48}}, {"eV_higher": 1.49, "net_spin_moment_mu_B": 0, "new_bonds_angstrom": {"Ga11–O195": 1.98, "Ga11–N261": 2.05, "Zn51–N261": 1.91, "Hf174–N261": 2.27, "O191–N261": 1.6}, "broken_bonds_angstrom": {"Ga2–O195": 2.71, "In28–O90": 2.95}}, {"eV_higher": 1.57, "net_spin_moment_mu_B": 0, "new_bonds_angstrom": {"Ga11–O195": 1.87, "Zn51–O78": 1.98, "Zn51–O95": 2.09, "Zn51–N261": 1.9, "Zn60–O213": 2.25, "O64–Hf173": 2.17, "O89–Hf174": 2.15, "O114–N261": 1.5, "O136–Hf147": 2.66, "Hf161–N261": 2.06, "Hf171–O255": 2.36}, "broken_bonds_angstrom": {"Ga2–O78": 3.3, "Ga2–O91": 3.06, "Ga15–O195": 2.61, "Zn51–O114": 2.83, "Zn51–O196": 3.29, "O97–Hf178": 2.85, "O129–Hf179": 2.91, "O140–Hf179": 2.9, "Hf143–O195": 2.83, "Hf171–O182": 3.06}}, {"eV_higher": 2.18, "net_spin_moment_mu_B": 0, "new_bonds_angstrom": {"Ga11–N261": 1.89, "Zn51–N261": 1.87, "O64–Hf173": 2.15, "O89–Hf174": 2.31, "O136–Hf147": 2.79, "Hf174–N261": 2.33}, "broken_bonds_angstrom": {"O64–Hf180": 2.91, "O89–Hf173": 2.86, "O109–Hf147": 3.12}}]}}, {"charge": "0", "formation_energy_eV": {"HSE06": 4.67, "HISS": 4.65, "r²SCAN": 4.61}, "in_HSE06": {"net_spin_moment_mu_B": 1, "atoms": [{"atom": "N261", "bonds_angstrom": {"Ga11": 1.884, "Zn51": 1.895, "Hf174": 2.33}, "bond_angles_degrees": [89.2, 110.7, 160.1], "iao_charge": -0.87}, {"atom": "O64", "bonds_angstrom": {"Hf146": 2.08, "Hf173": 2.151, "Hf159": 2.218}, "bond_angles_degrees": [97.7, 100.7, 150.2], "iao_charge": -0.81, "iao_charge_in_the_clean_stack": -0.82}, {"atom": "Hf180", "bonds_angstrom": {"O139": 2.071, "O199": 2.076, "O87": 2.079, "O239": 2.093, "O92": 2.177, "O246": 2.21}, "iao_charge": 1.6, "iao_charge_in_the_clean_stack": 1.6}, {"atom": "O89", "bonds_angstrom": {"Hf147": 2.089, "Hf172": 2.126, "Hf174": 2.313}, "bond_angles_degrees": [97.6, 129.1, 132.7], "iao_charge": -0.82, "iao_charge_in_the_clean_stack": -0.81}, {"atom": "Hf173", "bonds_angstrom": {"O139": 2.031, "O136": 2.035, "O229": 2.082, "O210": 2.123, "O64": 2.151, "O243": 2.328}, "iao_charge": 1.54, "iao_charge_in_the_clean_stack": 1.55}, {"atom": "O109", "bonds_angstrom": {"Zn60": 1.926, "Hf171": 1.951, "Hf170": 2.091}, "bond_angles_degrees": [96.3, 122.3, 138.6], "iao_charge": -0.91, "iao_charge_in_the_clean_stack": -0.94}, {"atom": "Hf147", "bonds_angstrom": {"O91": 1.955, "O63": 1.965, "O242": 2.019, "O89": 2.089, "O259": 2.179}, "iao_charge": 1.54, "iao_charge_in_the_clean_stack": 1.51}], "new_bonds_angstrom": {"Ga11–N261": 1.88, "Zn51–N261": 1.9, "O64–Hf173": 2.15, "O89–Hf174": 2.31, "Hf174–N261": 2.33}, "broken_bonds_angstrom": {"O64–Hf180": 2.91, "O89–Hf173": 2.94, "O109–Hf147": 3.17}, "largest_move_of_a_host_atom_angstrom": {"within 5 Å": 0.54, "beyond": 0.5}, "hirshfeld_spins": {"N261": 0.8}, "hyperfine_couplings_MHz": [{"atom": "Ga11", "isotope": "Ga-69", "isotropic": -134.3, "principal_values": [-141.8, -134.3, -126.8]}, {"atom": "N261", "isotope": "N-14", "isotropic": 26.3, "principal_values": [-13.7, -13.0, 105.6]}, {"atom": "Zn51", "isotope": "Zn-67", "isotropic": -43.8, "principal_values": [-49.7, -42.2, -39.7]}, {"atom": "O210", "isotope": "O-17", "isotropic": -8.0, "principal_values": [-15.4, -4.4, -4.1]}], "localised_orbitals": [{"eV": 3.65, "spin": "down", "filling": 0.0, "share_on_the_near_atoms": 0.91, "largest_shares": {"N261": 0.67}}], "included_correction_for_periodic_images_eV": 0.0, "near_atoms_angstrom": {"N261": [0.0, 0.0, 0.0], "Ga11": [-1.39, 1.15, -0.54], "Zn51": [1.16, -0.39, -1.45], "Hf174": [-0.92, -0.04, 2.14], "O130": [-1.97, 1.43, 1.24], "O210": [-0.51, -1.98, 1.81], "O117": [0.82, 1.08, 2.54], "O114": [2.33, -1.82, -0.61], "O78": [-2.68, 0.22, -1.39], "O191": [-1.04, 2.78, -1.2], "Hf161": [1.21, -2.99, 0.96], "O113": [3.41, 0.42, 0.64], "O209": [1.0, -1.77, -2.98], "O137": [2.34, -1.7, 2.21], "O95": [-0.2, 0.82, -3.6], "Hf178": [2.68, 0.31, 2.59], "O196": [2.63, 0.34, -2.65], "O89": [-3.03, -0.94, 2.4], "O63": [-3.22, -2.74, -0.17], "Hf173": [-1.45, -3.29, 3.19], "Hf147": [-4.4, -1.75, 1.05], "O229": [-0.02, -4.37, 2.14], "O91": [-4.97, -0.06, 0.26], "O139": [-0.15, -2.69, 4.63], "O136": [-3.15, -4.0, 2.32], "O259": [4.98, -2.55, -0.17], "Hf170": [3.76, -3.02, 2.99], "O243": [-2.68, -2.08, 4.77], "Hf146": [-0.01, 4.88, 3.27], "Hf172": [-4.31, -0.88, 4.1], "Zn60": [4.19, -4.38, 0.36], "O242": [5.49, -1.93, 2.73], "O64": [-1.45, -5.09, 4.36], "O109": [5.09, -4.35, 2.06], "O92": [0.78, -1.78, 6.78], "Hf159": [-2.54, 4.23, 5.31], "O239": [1.15, -5.27, 4.93], "Hf180": [0.38, -3.85, 6.26], "O246": [-1.52, -2.92, 6.92], "Hf171": [-4.64, -5.43, 3.07], "O87": [2.29, -4.04, 7.06], "O199": [0.04, -5.05, 7.92]}}, "change of HSE06's formation energy in a cell of twice the area, eV": 0.03, "higher_forms_without_the_electronic_search": {"r²SCAN": [{"eV_higher": 0.05, "net_spin_moment_mu_B": 1, "new_bonds_angstrom": {"Ga11–N261": 1.88, "Zn51–N261": 1.87, "O89–Hf174": 2.63, "Hf174–N261": 2.27}, "broken_bonds_angstrom": {"O109–Hf147": 2.98}}, {"eV_higher": 0.11, "net_spin_moment_mu_B": 1, "new_bonds_angstrom": {"Ga11–N261": 1.87, "Zn51–O113": 2.08, "Zn51–N261": 1.86, "O64–Hf173": 2.14, "O89–Hf174": 2.26, "O136–Hf147": 2.71, "Hf174–N261": 2.27}, "broken_bonds_angstrom": {"Ga2–O91": 2.58, "Zn51–O209": 3.22, "O64–Hf180": 2.94, "O89–Hf173": 2.94, "O109–Hf147": 3.09}}, {"eV_higher": 0.48, "net_spin_moment_mu_B": 1, "new_bonds_angstrom": {"Ga11–N261": 1.91, "In28–N261": 2.27, "Zn51–N261": 1.88, "O64–Hf173": 2.14, "O89–Hf174": 2.22}, "broken_bonds_angstrom": {"Ga2–O195": 2.47, "In28–O90": 3.4, "In28–O132": 2.63, "O64–Hf180": 2.88, "O89–Hf173": 2.96, "O109–Hf147": 3.09, "O117–Hf164": 3.08}}, {"eV_higher": 0.98, "net_spin_moment_mu_B": 1, "new_bonds_angstrom": {"Ga11–N261": 1.85, "In26–N261": 2.27, "Zn51–N261": 1.81, "O64–Hf173": 2.15, "O89–Hf174": 2.21}, "broken_bonds_angstrom": {"In26–O211": 3.05, "O64–Hf180": 2.87, "O89–Hf173": 2.91, "O109–Hf147": 3.04, "O117–Hf164": 2.95}}]}}, {"charge": "−1", "formation_energy_eV": {"HSE06": 7.08, "HISS": 7.75, "r²SCAN": 6.23}, "in_HSE06": {"net_spin_moment_mu_B": 0, "atoms": [{"atom": "N261", "bonds_angstrom": {"Ga11": 1.884, "Zn51": 1.904, "In28": 2.195, "Hf174": 2.358}, "bond_angles_degrees": [88.1, 90.6, 102.7, 109.4, 116.2, 137.2], "iao_charge": -1.18}, {"atom": "Ga2", "bonds_angstrom": {"O78": 1.819, "O90": 1.873, "O212": 1.902, "O249": 1.954}, "bond_angles_degrees": [88.3, 91.1, 98.5, 104.5, 111.6, 152.2], "iao_charge": 1.06, "iao_charge_in_the_clean_stack": 1.06}, {"atom": "O195", "bonds_angstrom": {"Ga15": 1.921, "Hf143": 2.131, "Hf144": 2.267}, "bond_angles_degrees": [90.8, 98.2, 102.5], "iao_charge": -0.8, "iao_charge_in_the_clean_stack": -0.8}, {"atom": "In28", "bonds_angstrom": {"O104": 2.014, "O63": 2.082, "O78": 2.108, "N261": 2.195}, "bond_angles_degrees": [79.0, 91.7, 104.8, 110.6, 119.3, 149.4], "iao_charge": 1.09, "iao_charge_in_the_clean_stack": 1.16}, {"atom": "O132", "bonds_angstrom": {"Ga9": 1.778, "Zn58": 1.856, "Zn48": 1.955}, "bond_angles_degrees": [110.4, 113.2, 117.8], "iao_charge": -1.1, "iao_charge_in_the_clean_stack": -1.03}, {"atom": "O64", "bonds_angstrom": {"Hf146": 2.084, "Hf173": 2.153, "Hf159": 2.204}, "bond_angles_degrees": [96.7, 101.1, 148.4], "iao_charge": -0.81, "iao_charge_in_the_clean_stack": -0.82}, {"atom": "Hf180", "bonds_angstrom": {"O139": 2.053, "O87": 2.08, "O199": 2.084, "O239": 2.094, "O92": 2.194, "O246": 2.212}, "iao_charge": 1.6, "iao_charge_in_the_clean_stack": 1.6}, {"atom": "O89", "bonds_angstrom": {"Hf147": 2.119, "Hf172": 2.122, "Hf174": 2.262}, "bond_angles_degrees": [97.9, 130.7, 131.0], "iao_charge": -0.83, "iao_charge_in_the_clean_stack": -0.81}], "new_bonds_angstrom": {"Ga11–N261": 1.88, "In28–N261": 2.19, "Zn51–N261": 1.9, "O64–Hf173": 2.15, "O89–Hf174": 2.26, "Hf174–N261": 2.36}, "broken_bonds_angstrom": {"Ga2–O195": 2.39, "In28–O132": 3.21, "O64–Hf180": 2.87, "O89–Hf173": 3.04, "O109–Hf147": 3.2}, "largest_move_of_a_host_atom_angstrom": {"within 5 Å": 1.07, "beyond": 0.46}, "localised_orbitals": [{"eV": 0.55, "spin": "both", "filling": 1.0, "share_on_the_near_atoms": 0.74, "largest_shares": {"N261": 0.33, "O104": 0.09, "O191": 0.06}}, {"eV": 0.86, "spin": "both", "filling": 1.0, "share_on_the_near_atoms": 0.81, "largest_shares": {"N261": 0.44, "O78": 0.08}}], "included_correction_for_periodic_images_eV": 0.06, "near_atoms_angstrom": {"N261": [-0.52, -0.34, -0.27], "Zn51": [1.02, -0.35, -1.4], "Ga11": [-1.52, 1.23, -0.59], "Hf174": [-0.97, -0.07, 2.03], "O117": [0.79, 1.02, 2.38], "O130": [-1.96, 1.5, 1.22], "O210": [-0.48, -2.02, 1.88], "In28": [-1.97, -1.53, -1.41], "O114": [2.23, -1.78, -0.59], "O191": [-1.04, 2.82, -1.21], "O78": [-2.88, 0.38, -1.47], "Hf161": [1.2, -3.0, 0.97], "O113": [3.36, 0.5, 0.56], "O209": [0.96, -1.78, -3.01], "O137": [2.36, -1.69, 2.18], "O196": [2.56, 0.37, -2.56], "Hf178": [2.63, 0.34, 2.5], "O95": [-0.17, 0.87, -3.63], "O89": [-3.06, -0.88, 2.35], "O63": [-3.17, -2.65, -0.14], "O104": [-1.35, -3.18, -2.39], "Hf143": [-3.1, 3.12, 1.57], "Hf173": [-1.44, -3.3, 3.21], "Hf147": [-4.46, -1.69, 0.98], "O195": [-4.16, 2.65, -0.22], "Ga2": [-4.54, 0.98, -1.89], "O212": [4.77, 1.72, -1.43], "Hf144": [4.98, 1.77, 0.72], "O139": [-0.13, -2.69, 4.65], "O249": [-3.9, 1.67, -3.6], "Hf146": [-0.02, 4.86, 3.28], "Zn48": [-4.24, -1.29, -3.87], "Hf172": [-4.31, -0.86, 4.07], "O90": [-5.44, -0.54, -2.53], "O132": [-4.22, -3.09, -3.08], "Zn58": [5.36, -3.29, -1.9], "Ga15": [-5.08, 4.29, -0.6], "O64": [-1.43, -5.1, 4.41], "O92": [0.77, -1.76, 6.78], "Hf159": [-2.56, 4.24, 5.31], "O239": [1.16, -5.27, 4.94], "Ga9": [-4.02, -4.47, -4.18], "Hf180": [0.37, -3.85, 6.27], "O246": [-1.52, -2.92, 6.92], "O87": [2.28, -4.04, 7.08], "O199": [0.04, -5.06, 7.93]}}, "change of HSE06's formation energy in a cell of twice the area, eV": 0.02, "higher_forms_without_the_electronic_search": {"r²SCAN": [{"eV_higher": 0.24, "net_spin_moment_mu_B": 0, "new_bonds_angstrom": {"Ga11–N261": 1.85, "Zn51–N261": 1.86, "O64–Hf173": 2.18, "O89–Hf174": 2.48, "Hf174–N261": 2.12}, "broken_bonds_angstrom": {"O64–Hf180": 2.92, "O89–Hf173": 2.94, "O109–Hf147": 3.24}}, {"eV_higher": 0.29, "net_spin_moment_mu_B": 0, "new_bonds_angstrom": {"Ga11–N261": 1.85, "Zn51–O113": 2.15, "Zn51–N261": 1.86, "O64–Hf173": 2.14, "O89–Hf174": 2.39, "O136–Hf147": 2.68, "Hf174–N261": 2.14}, "broken_bonds_angstrom": {"Zn51–O209": 3.24, "O64–Hf180": 2.98, "O89–Hf173": 2.98, "O109–Hf147": 3.22}}]}}], "agreement_of_the_functionals": {"formation_energies_of_one_sign": "6 of 7"}, "run_times": ["r²SCAN relaxation in our DFT code, 51 runs (260 atoms): 172 to 1,065 s each on 16 vCPUs (AMD EPYC, Intel Xeon).", "search of the defect's forms with the learned potential PET-MAD, 2 runs (260 atoms): 176 to 286 s each on 16 vCPUs (Intel Xeon).", "r²SCAN single point with a search for lower states in our DFT code, 9 runs (260 atoms): 201 to 393 s each on 32 vCPUs (AMD EPYC, Intel Xeon).", "r²SCAN rough single points on the proposed forms in our DFT code, 4 runs (260 atoms): 120 to 275 s each on 16 vCPUs (AMD EPYC).", "relaxations with a learned potential, and not DFT, 13 runs (260 atoms): 8 to 20 s each on one shared H100.", "HSE06 relaxation in our DFT code (260 atoms): 405 s on 32 vCPUs (AMD EPYC).", "HSE06 single point with a search for lower states in our DFT code (260 atoms): 1,134 s on 32 vCPUs (AMD EPYC).", "HSE06 relaxation in our DFT code, 11 runs (260 to 520 atoms): 46 to 172 s each on one H100.", "HSE06 relaxation in our DFT code, 6 runs (260 to 520 atoms): 23 to 54 s each on one H200.", "HSE06 single point with a search for lower states in our DFT code, 10 runs (260 atoms): 64 to 250 s each on one H100.", "HSE06 single point with a search for lower states in our DFT code, 6 runs (260 atoms): 56 to 65 s each on one H200.", "HISS single point with a search for lower states in our DFT code, 2 runs (260 atoms): 75 to 84 s each on one H100.", "HISS single point with a search for lower states in our DFT code (260 atoms): 1,857 s on 32 vCPUs (Intel Xeon).", "HISS single point with a search for lower states in our DFT code, 5 runs (260 atoms): 74 to 94 s each on one H200.", "TASK single point with a search for lower states in our DFT code (260 atoms): 18 s on one H100.", "TASK single point with a search for lower states in our DFT code, 7 runs (260 atoms): 219 to 746 s each on 32 vCPUs (AMD EPYC).", "r²SCAN relaxation in our DFT code (260 atoms): 23 s on one H100."]}